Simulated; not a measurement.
{"formula": "MgHgSi2P4", "space_group": "I-4", "property": "band gap", "method": {"name": "HSE06, without phonons or spin–orbit coupling, but for the values that name the coupling", "program": "dft", "known_error": "In our tests on 150 semiconductors to which it gave 1 to 4 eV, HSE06 missed the measured gap by 0.3 eV on average, and was up to about 1 eV too narrow in ionic ones."}, "notes": ["HSE06's band edges were sought on its k-mesh, at points where the ground state's bands lie at or near their edges, and where its own levels pointed to a narrower gap. So a place that symmetry doesn't fix is usually taken from those bands, and is only rough.", "The change that spin–orbit coupling makes to the gap is from HSE06 made self-consistent with it.", "Coordinates of k are in the reciprocal axes of the conventional cell."], "structure": {"cell": {"a": 5.674, "c": 10.428}, "sites": [["Mg", "2a", 0, 0, 0], ["Hg", "2c", 0, 0.5, 0.25], ["Si", "2b", 0, 0, 0.5], ["Si", "2d", 0, 0.5, 0.75], ["P", "8g", 0.2064, 0.2533, 0.6231]], "relaxed_in": "r²SCAN", "starting_structure": "a calculated one from the Open Quantum Materials Database"}, "values": {"band_gap_eV": 2.2, "gap_type": "indirect, but nearly direct", "valence_top_at": "Γ", "conduction_bottom_at": "near k = (0, 0, 0.12)", "least_direct_gap_eV": 2.21, "least_direct_gap_at": "Γ", "band_gap_with_spin_orbit_eV": 2.19, "least_direct_gap_with_spin_orbit_eV": 2.2}, "ground_state": {"method": "r²SCAN", "program": "dft", "energy_above_hull_meV_per_atom": 0, "band_gap_eV": 1.8, "band_gap_with_spin_orbit_eV": 1.8, "magnetic_order": "none"}, "notes_on_the_results": {"notes": ["At their nearest, the two edges' k-points lie 0.07 Å⁻¹ apart."]}, "run_times": {"this_property": ["HSE06 single point with band energies, 2 runs (8 atoms): 11 s (3×3×3 k-mesh, bands at 1 k-point) and 49 s (4×4×4 k-mesh, bands at 6 k-points) on 16 vCPUs.", "HSE06+SOC single point with band energies (8 atoms, 3×3×3 k-mesh, bands at 1 k-point): 48 s on 16 vCPUs (AMD EPYC).", "Together these used 29 vCPU-minutes."]}}